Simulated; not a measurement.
{"formula": "BaLaZn2", "space_group": "P4/mmm", "property": "orbital make-up of the electronic states", "method": {"name": "r²SCAN, with Löwdin's projections of the states", "program": "our DFT code", "known_error": "In our tests on 61 crystals, our DFT code and VASP agreed within 0.05 eV on a centre and 1 point on a share nine times in ten, but another choice of orbitals often changes a share by 10 to 60% of itself, and typically moves a centre by 0.1 eV, or by 0.3 for an early metal's d and 0.7 for a metal's p."}, "notes": ["Our DFT code projects the states on free atoms' orbitals, made orthogonal by Löwdin's method, and our own script averages over energy, so counts and shares are approximate.", "A shell's centre is the mean energy of the middle 80% of its filled states, over all its element's atoms, and its marks are the means around their 10% and 90% points. Its count includes its share of the bonds, so a formally empty shell has one too.", "In our tests against measurement (in arXiv:1505.05245 and arXiv:2007.11150), r²SCAN put the d states of Zn and Cd 1.6 to 3.2 eV too high.", "Energies are from the Fermi level, and states are counted down to −12 eV, or −17 for Ba 5p, La 5d and Zn 3d. A shell may have gaps between its marks, so its centre is a mean and needn't be a level. Weight in a distant band can pull a mark far out, and the centre too.", "Densities of states are of both spins, and are converged to about 5%, except beside narrow peaks and in dips. Those at the Fermi level are averaged over about 0.1 eV, so beside a steep edge they take in its tail.", "The rest of the states lies in shells that aren't named, such as most elements' outer s, or in no orbital, as between the atoms. Most metals' empty p shells aren't projected on, so their neighbours' counts and shares take in part of that weight.", "The empty d shell of Ba is projected on for the shares, and not for the counts.", "The d shells of Ba and La are wide enough to take in part of the neighbours' states, so their weight in the filled states and at the Fermi level can be too high.", "The f shell of La is empty in the free atom, so its count is mixed in from other states, and its weight in the filled states and at the Fermi level depends much on the projection.", "These states are calculated without spin–orbit coupling, which would split Ba 5p."], "caution": "The crystal's structure or ground state is in some doubt; see the notes after the results.", "values": {"filled_shells": {"Ba 5p": {"electrons_per_atom": 6.0, "centre_eV": -14.18, "lower_mark_eV": -14.5, "upper_mark_eV": -13.9}, "La 5d": {"electrons_per_atom": 2.9, "centre_eV": -1.54, "lower_mark_eV": -4.4, "upper_mark_eV": -0.2}, "La 4f": {"electrons_per_atom": 0.2, "centre_eV": -0.84, "lower_mark_eV": -3.9, "upper_mark_eV": -0.1}, "Zn 3d": {"electrons_per_atom": 10.0, "centre_eV": -7.19, "lower_mark_eV": -7.3, "upper_mark_eV": -7.1}}, "states_at_the_fermi_level_per_eV_per_atom": 0.61, "mean_states_per_eV_per_atom_in_ranges_from_the_fermi_level": {"−1.5 to 0 eV": 0.77, "−0.3 to 0 eV": 0.73, "0 to 0.3 eV": 0.66, "0 to 1.5 eV": 0.85}, "shares_at_the_fermi_level_percent": {"La 5d": 37, "Ba 5d": 26, "La 4f": 6, "Zn 3d": 1, "the rest": 31}, "states_at_the_fermi_level_per_eV_per_atom_of_its_element": {"Ba 5d": 0.63, "La 5d": 0.91, "La 4f": 0.14, "Zn 3d": 0.007}}, "structure": {"cell": {"a": 3.914, "c": 7.803}, "sites": [["Ba", "1a", 0, 0, 0], ["La", "1b", 0, 0, 0.5], ["Zn", "2h", 0.5, 0.5, 0.2936]], "relaxed_in": "r²SCAN", "starting_structure": "a calculated one from the Alexandria database"}, "ground_state": {"method": "r²SCAN", "program": "our DFT code", "energy_above_hull_meV_per_atom": 50, "magnetic_order": "ferromagnetic", "kind_of_order_is_decided_in_this_method": false}, "notes_on_the_results": {"notes": ["Within 1.5 eV of the Fermi level the density of states, per eV and atom and averaged over about 0.1 eV, is highest (1.42) at the upper end of that range. Within 1.5 eV of the Fermi level it is lowest (0.33) at the lower end of that range.", "The remaining notes are on the crystal's structure and ground state.", "The magnetic order is undecided, since a rougher run with opposed spins, which are slight within the atomic spheres, ended near or below parallel spins and wasn't followed up. DFT often gives a metal weak moments that the real one lacks, so this one's may not be real."]}, "run_times": {"this_property": ["Our DFT code, r²SCAN single point with density of states, 2 runs (4 atoms, 405 k-points, 2,601-point k-mesh for the density of states, spin-polarised): 12 to 17 s each on 16 vCPUs (AMD EPYC).", "Of these, the runs added for the analysis of the shells (methods run: r²SCAN) used 3.2 vCPU-minutes.", "Of these, the runs added for the analysis of the Fermi level (methods run: r²SCAN) used 4.5 vCPU-minutes.", "A calculation may also rest on runs that weren't added for it."]}}